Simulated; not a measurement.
{"material": "amorphous B₀.₇Al₀.₃O₁.₅ on 4H-SiC", "family": "amorphous insulators on GaN and silicon carbide", "design": {"channel": "4H-SiC", "host": "B", "guest": "Al", "share": 0.3, "nitrogen": 0}, "what": "one cell of amorphous B₀.₇Al₀.₃O₁.₅", "formula": "Al15B35O75", "method": "Quenched from the melt with the learned potential PET-MAD, which also gave the vibrations, and relaxed with its cell in r²SCAN (our DFT code). The gap with vibrations is from one snapshot, so its difference from the gap at rest is noisy. A gap is at Γ. It passes over one filled level for every 20 anions, and up to as many empty ones that are spread over fewer than ten atoms. The optical permittivity is from r²SCAN in VASP.", "check_against_measurements": {"summary": "Barriers for holes were compared with 18 photoemission values from three groups, mostly of simple oxides on GaN. A change of insulator within one group's values was 0.63 eV off, against 1.03 eV for predicting no change, but among the metal oxides alone it was hardly better than predicting no change. Barriers for electrons failed the same check (1.6 eV off, no better than no change), and oxynitrides, the interface's own dipole and the other properties are unchecked.", "properties": {"barrier for holes": {"bar": "missed, with an error in a change of 0.63 eV, where 0.5 was allowed and predicting no change gives 1.03", "least_change_taken_as_resolved": "0.65 eV"}}, "failed": {"barrier for electrons": "an error in a change of 1.63 eV, against a bar of 0.50 and 1.60 for predicting no change"}}, "known_limit": "Against 12 measured cases on GaN and SiC, ten of this method's conduction edges were within about 0.8 eV, as often high as low. MgO's was about 3 eV too low, and that of an oxide of Al and Ti 1.5 eV too high. So a change in the barrier for electrons between insulators was no better than predicting none.", "caveats": ["By our own rule, a cell is partly crystallised if its cations' strongest Bragg peak is over half a perfect crystal's. Glassy ones have 0.15 to 0.4 of it, and some lie between.", "The hybrid's gaps of these glasses can miss those of real films by about 2 eV either way. Silica's is 9.9 eV against a measured 8.9 (Afanas'ev and Stesmans, 2000), and MgO's barriers on GaN are 2.3 eV for holes and 0.1 for electrons, against a measured 1.2 and 2.8 (Supardan and colleagues, 2019)."], "quench_ps": 14.1, "partly_crystallised": false, "density_g_cm3": 2.136, "optical_permittivity_zz": 2.226, "gap_ev": {"r2scan": 5.47, "hse06": 6.628, "dielectric_dependent_pbe0": 9.421, "dielectric_dependent_pbe0_with_vibrations": 9.036}, "cations": {"Al": {"anions_around": 4.467, "median_bond_angstrom": 1.807}, "B": {"anions_around": 3.0, "median_bond_angstrom": 1.37}}, "largest_force_left_ev_angstrom": 0.047, "structure_from_learned_potential": {"lattice_angstrom": [[11.884, 0.0, 0.0], [0.0, 11.884, 0.0], [0.0, 0.0, 11.884]], "sites_fractional": [["B", 0.6625, 0.7119, 0.5459], ["O", 0.7089, 0.5663, 0.4099], ["O", 0.1099, 0.5774, 0.4965], ["O", 0.1015, 0.8333, 0.6079], ["O", 0.3313, 0.4854, 0.828], ["O", 0.9041, 0.5654, 0.2667], ["O", 0.3224, 0.2926, 0.8772], ["B", 0.388, 0.5853, 0.8059], ["O", 0.5975, 0.9103, 0.0684], ["O", 0.3393, 0.4396, 0.2947], ["O", 0.2805, 0.6344, 0.4074], ["O", 0.0653, 0.624, 0.0968], ["O", 0.1253, 0.0545, 0.2515], ["O", 0.931, 0.0367, 0.216], ["B", 0.3105, 0.9722, 0.9979], ["O", 0.2882, 0.081, 0.9903], ["B", 0.0622, 0.5922, 0.9903], ["B", 0.0248, 0.0992, 0.2119], ["B", 0.744, 0.3768, 0.0383], ["B", 0.8155, 0.6482, 0.6616], ["O", 0.5078, 0.1322, 0.9233], ["B", 0.2116, 0.8427, 0.6152], ["B", 0.3095, 0.8083, 0.1252], ["Al", 0.0045, 0.5932, 0.7971], ["B", 0.6489, 0.0033, 0.1123], ["B", 0.8488, 0.0199, 0.51], ["B", 0.0661, 0.5057, 0.5756], ["O", 0.2792, 0.7275, 0.0573], ["O", 0.023, 0.2438, 0.4326], ["Al", 0.6727, 0.0804, 0.3427], ["Al", 0.8019, 0.4843, 0.3284], ["B", 0.6184, 0.1326, 0.9443], ["O", 0.4854, 0.3984, 0.9178], ["O", 0.9817, 0.746, 0.7961], ["B", 0.6757, 0.6887, 0.964], ["B", 0.1622, 0.5995, 0.3964], ["Al", 0.3704, 0.5215, 0.4222], ["O", 0.5352, 0.7935, 0.2182], ["O", 0.9211, 0.1056, 0.5353], ["O", 0.4527, 0.8691, 0.3837], ["B", 0.3099, 0.9452, 0.7913], ["O", 0.0954, 0.0585, 0.4508], ["Al", 0.5028, 0.4316, 0.2536], ["O", 0.6411, 0.6069, 0.8934], ["B", 0.1504, 0.0218, 0.3562], ["O", 0.9706, 0.5302, 0.9407], ["Al", 0.8396, 0.9234, 0.2261], ["O", 0.7852, 0.4698, 0.0883], ["O", 0.5098, 0.5342, 0.3661], ["O", 0.0235, 0.4034, 0.5428], ["B", 0.9688, 0.3478, 0.4581], ["B", 0.2262, 0.4217, 0.2699], ["O", 0.2369, 0.9432, 0.3691], ["Al", 0.0376, 0.6007, 0.2374], ["Al", 0.9205, 0.4321, 0.0416], ["O", 0.3361, 0.7863, 0.2447], ["O", 0.945, 0.956, 0.7403], ["O", 0.8755, 0.9073, 0.5381], ["O", 0.28, 0.8198, 0.5221], ["B", 0.3768, 0.3917, 0.8743], ["O", 0.3383, 0.06, 0.7687], ["O", 0.1143, 0.6996, 0.332], ["B", 0.0199, 0.8129, 0.8881], ["B", 0.5979, 0.5547, 0.7999], ["O", 0.3787, 0.0325, 0.5725], ["O", 0.0353, 0.3956, 0.1198], ["O", 0.6643, 0.4717, 0.7521], ["O", 0.3513, 0.4319, 0.5313], ["B", 0.8098, 0.8429, 0.4549], ["Al", 0.3406, 0.2919, 0.5285], ["O", 0.3226, 0.211, 0.6447], ["O", 0.6964, 0.1621, 0.8672], ["O", 0.4871, 0.4423, 0.1123], ["O", 0.638, 0.3425, 0.0231], ["O", 0.5282, 0.2873, 0.3031], ["B", 0.473, 0.1948, 0.3603], ["O", 0.8786, 0.3824, 0.4026], ["O", 0.9224, 0.1506, 0.8181], ["Al", 0.3564, 0.9399, 0.4667], ["O", 0.5274, 0.0966, 0.364], ["B", 0.0125, 0.1386, 0.4714], ["O", 0.1868, 0.3249, 0.2246], ["O", 0.8355, 0.3133, 0.9898], ["B", 0.6518, 0.2984, 0.2937], ["O", 0.3281, 0.9062, 0.8987], ["O", 0.6997, 0.9949, 0.2216], ["O", 0.8177, 0.8346, 0.1151], ["B", 0.8445, 0.808, 0.0093], ["O", 0.5649, 0.6641, 0.5019], ["B", 0.4466, 0.8215, 0.2825], ["O", 0.7765, 0.7407, 0.9429], ["O", 0.1284, 0.8379, 0.8991], ["Al", 0.369, 0.1585, 0.8976], ["O", 0.6714, 0.408, 0.2709], ["O", 0.8309, 0.3649, 0.7723], ["B", 0.9328, 0.0531, 0.7788], ["O", 0.7199, 0.2142, 0.3092], ["O", 0.8953, 0.7058, 0.6089], ["O", 0.0276, 0.2057, 0.168], ["O", 0.6576, 0.0986, 0.0533], ["O", 0.4947, 0.577, 0.759], ["O", 0.9434, 0.8492, 0.9659], ["O", 0.322, 0.9195, 0.1001], ["O", 0.7034, 0.6654, 0.6434], ["B", 0.778, 0.4619, 0.7561], ["Al", 0.9655, 0.8265, 0.658], ["O", 0.1489, 0.5063, 0.3044], ["B", 0.6006, 0.5869, 0.4242], ["Al", 0.2377, 0.7803, 0.3713], ["O", 0.3401, 0.6848, 0.8248], ["Al", 0.2357, 0.7346, 0.914], ["O", 0.8456, 0.8461, 0.3494], ["O", 0.3744, 0.2178, 0.4099], ["O", 0.8466, 0.5622, 0.7395], ["B", 0.0827, 0.3063, 0.1716], ["O", 0.6094, 0.7109, 0.0565], ["O", 0.7513, 0.0332, 0.4549], ["B", 0.3461, 0.1013, 0.6549], ["B", 0.5346, 0.3983, 0.0198], ["Al", 0.8119, 0.2463, 0.8561], ["O", 0.7105, 0.7975, 0.4892], ["O", 0.0698, 0.534, 0.6847], ["B", 0.5838, 0.805, 0.114], ["O", 0.2689, 0.881, 0.7095], ["O", 0.1306, 0.6204, 0.9035]]}, "structure_after_r2scan": {"lattice_angstrom": [[11.214, -0.048, 0.041], [-0.048, 12.024, -0.044], [0.041, -0.044, 11.432]], "sites_fractional": [["B", 0.6686, 0.7182, 0.5492], ["O", 0.7189, 0.5376, 0.4656], ["O", 0.0911, 0.5682, 0.4951], ["O", 0.1435, 0.8219, 0.5624], ["O", 0.3245, 0.4917, 0.8525], ["O", 0.8934, 0.551, 0.2871], ["O", 0.3048, 0.2985, 0.8975], ["B", 0.3912, 0.5836, 0.8186], ["O", 0.5789, 0.8986, 0.0479], ["O", 0.3404, 0.4527, 0.311], ["O", 0.2768, 0.6431, 0.4314], ["O", 0.0357, 0.6431, 0.1005], ["O", 0.1313, 0.0755, 0.2511], ["O", 0.9291, 0.0527, 0.1955], ["B", 0.3203, 0.9779, 0.0178], ["O", 0.3, 0.0861, 0.0174], ["B", 0.048, 0.6058, 0.9925], ["B", 0.028, 0.1156, 0.2], ["B", 0.7484, 0.3519, 0.0366], ["B", 0.8364, 0.6578, 0.6439], ["O", 0.5053, 0.14, 0.8883], ["B", 0.2544, 0.8512, 0.606], ["B", 0.3167, 0.812, 0.1494], ["Al", 0.0208, 0.5984, 0.7887], ["B", 0.6335, 0.9934, 0.0898], ["B", 0.8109, 0.0079, 0.5121], ["B", 0.0991, 0.4924, 0.5799], ["O", 0.2851, 0.7309, 0.0791], ["O", 0.0336, 0.2171, 0.4527], ["Al", 0.6134, 0.0435, 0.3493], ["Al", 0.8079, 0.4613, 0.3666], ["B", 0.621, 0.1286, 0.9131], ["O", 0.4868, 0.3932, 0.9272], ["O", 0.0076, 0.7542, 0.772], ["B", 0.684, 0.6771, 0.9479], ["B", 0.1568, 0.6079, 0.4008], ["Al", 0.3655, 0.5262, 0.451], ["O", 0.5518, 0.7825, 0.2145], ["O", 0.8787, 0.1025, 0.5278], ["O", 0.4966, 0.9129, 0.3632], ["B", 0.3069, 0.9524, 0.8029], ["O", 0.0515, 0.0248, 0.4374], ["Al", 0.5027, 0.4251, 0.2782], ["O", 0.6643, 0.5824, 0.8857], ["B", 0.1379, 0.0188, 0.3513], ["O", 0.9591, 0.5422, 0.9307], ["Al", 0.8322, 0.942, 0.2064], ["O", 0.7872, 0.4422, 0.0952], ["O", 0.5159, 0.5199, 0.3993], ["O", 0.0996, 0.3754, 0.5392], ["B", 0.0018, 0.3254, 0.4778], ["B", 0.2267, 0.4363, 0.2712], ["O", 0.2326, 0.9484, 0.3715], ["Al", 0.0217, 0.6119, 0.246], ["Al", 0.9238, 0.4292, 0.0225], ["O", 0.3506, 0.7923, 0.2717], ["O", 0.0088, 0.9656, 0.7025], ["O", 0.8653, 0.9027, 0.5334], ["O", 0.3409, 0.8433, 0.5195], ["B", 0.3686, 0.3939, 0.8918], ["O", 0.3022, 0.0677, 0.7814], ["O", 0.1064, 0.7076, 0.3429], ["B", 0.0259, 0.8273, 0.8701], ["B", 0.609, 0.5423, 0.7871], ["O", 0.3384, 0.051, 0.5771], ["O", 0.0558, 0.4032, 0.0886], ["O", 0.6757, 0.4712, 0.718], ["O", 0.3226, 0.4411, 0.5597], ["B", 0.8119, 0.8397, 0.4362], ["Al", 0.2544, 0.3136, 0.5491], ["O", 0.2502, 0.2159, 0.6598], ["O", 0.7086, 0.1582, 0.8366], ["O", 0.4983, 0.4304, 0.1304], ["O", 0.6374, 0.3109, 0.0308], ["O", 0.5039, 0.2855, 0.3367], ["B", 0.4207, 0.2092, 0.3867], ["O", 0.9038, 0.3755, 0.4467], ["O", 0.9482, 0.151, 0.7855], ["Al", 0.3743, 0.9811, 0.4487], ["O", 0.4612, 0.101, 0.3857], ["B", 0.9864, 0.1152, 0.4711], ["O", 0.1927, 0.3379, 0.2234], ["O", 0.8445, 0.3079, 0.9654], ["B", 0.6354, 0.2742, 0.3272], ["O", 0.3384, 0.9158, 0.9121], ["O", 0.6757, 0.9935, 0.2083], ["O", 0.8129, 0.8544, 0.0883], ["B", 0.8388, 0.8264, 0.978], ["O", 0.5643, 0.6607, 0.5248], ["B", 0.4712, 0.8308, 0.286], ["O", 0.782, 0.7403, 0.9195], ["O", 0.1329, 0.8423, 0.9154], ["Al", 0.3569, 0.1651, 0.9034], ["O", 0.6778, 0.3794, 0.3081], ["O", 0.8515, 0.3655, 0.7413], ["B", 0.975, 0.057, 0.7449], ["O", 0.6833, 0.1769, 0.3335], ["O", 0.9211, 0.7055, 0.5792], ["O", 0.031, 0.2203, 0.1531], ["O", 0.6547, 0.081, 0.0217], ["O", 0.4963, 0.5641, 0.7574], ["O", 0.9288, 0.8803, 0.918], ["O", 0.3282, 0.9221, 0.1223], ["O", 0.7223, 0.6975, 0.6538], ["B", 0.7964, 0.4621, 0.7249], ["Al", 0.9943, 0.8281, 0.6258], ["O", 0.1476, 0.5222, 0.2968], ["B", 0.6063, 0.5697, 0.4641], ["Al", 0.2338, 0.791, 0.4038], ["O", 0.3541, 0.6877, 0.8377], ["Al", 0.2451, 0.7402, 0.9301], ["O", 0.8531, 0.8621, 0.3298], ["O", 0.3173, 0.2413, 0.4294], ["O", 0.8673, 0.5637, 0.7131], ["B", 0.0935, 0.3182, 0.1543], ["O", 0.6092, 0.7021, 0.0385], ["O", 0.7009, 0.004, 0.4695], ["B", 0.2964, 0.1144, 0.6625], ["B", 0.5386, 0.3815, 0.0325], ["Al", 0.8288, 0.2445, 0.8243], ["O", 0.7151, 0.7754, 0.4582], ["O", 0.0972, 0.5133, 0.6934], ["B", 0.5847, 0.7956, 0.0998], ["O", 0.2759, 0.8787, 0.7191], ["O", 0.1326, 0.6304, 0.9108]]}, "run_times": ["r²SCAN and HSE06 on the channel's crystal in our DFT code (8 atoms): 8 s on 16 vCPUs (Intel Xeon).", "melt, quench and vibrations of the glass with PET-MAD, 6 runs (125 atoms): 2,327 to 3,425 s each on 4 vCPUs (AMD EPYC).", "r²SCAN relaxation of the glass in our DFT code, 6 runs (125 atoms): 206 to 721 s each on 16 vCPUs (AMD EPYC, Intel Xeon).", "levels of the glass in our DFT code, once with HSE06 and twice with dielectric-dependent PBE0, 6 runs (125 atoms): 221 to 334 s each on 16 vCPUs (AMD EPYC).", "melt and quench of the insulator on the channel with PET-MAD, 10 runs (305 atoms): 788 to 6,338 s each on 16 vCPUs (AMD EPYC, Intel Xeon).", "r²SCAN relaxation of the stack in our DFT code, 10 runs (401 atoms): 216 to 737 s each on 16 vCPUs (AMD EPYC, Intel Xeon)."]}